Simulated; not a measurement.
{"formula": "NH4HPO3F", "space_group": "P-1", "property": "orbital make-up of the electronic states", "method": {"name": "r²SCAN+rVV10, with Löwdin's projections of the states", "program": "our DFT code", "known_error": "In our tests on 61 crystals, our DFT code and VASP agreed within 0.05 eV on a centre and 1 point on a share nine times in ten, but another choice of orbitals often changes a share by 10 to 60% of itself, and typically moves a centre by 0.1 eV, or by 0.3 for an early metal's d and 0.7 for a metal's p."}, "notes": ["Our DFT code projects the states on free atoms' orbitals, made orthogonal by Löwdin's method, and our own script averages over energy, so counts and shares are approximate.", "A shell's centre is the mean energy of the middle 80% of its filled states, over all its element's atoms, and its marks are the means around their 10% and 90% points. Its count includes its share of the bonds, so a formally empty shell has one too.", "What a shell has below the lowest energy that is counted, as in the 2s bands of N, O and F, is left out, so its count can be short.", "Energies are from the valence-band top, and states are counted down to −12 eV. A shell may have gaps between its marks, so its centre is a mean and needn't be a level. Weight in a distant band can pull a mark far out, and the centre too.", "The shares of the highest filled and the lowest empty state are means over any states that are degenerate with them. Those within 0.3 eV can differ, since a flatter band nearby can outweigh that state.", "The remaining notes are on the crystal's structure and ground state.", "In a crystal of molecules, the gap in r²SCAN+rVV10 was typically 35 to 45% narrower than by G₀W₀ in our tests."], "caution": "Some of these results are doubtful; see the notes after them.", "values": {"filled_shells": {"N 2p": {"electrons_per_atom": 4.2, "centre_eV": -6.28, "lower_mark_eV": -6.8, "upper_mark_eV": -3.9}, "H 1s": {"electrons_per_atom": 0.4, "centre_eV": -6.52, "lower_mark_eV": -7.9, "upper_mark_eV": -5.5}, "P 3p": {"electrons_per_atom": 1.1, "centre_eV": -4.82, "lower_mark_eV": -7.6, "upper_mark_eV": -1.7}, "O 2p": {"electrons_per_atom": 5.0, "centre_eV": -2.26, "lower_mark_eV": -6.6, "upper_mark_eV": -0.4}, "F 2p": {"electrons_per_atom": 5.5, "centre_eV": -4.76, "lower_mark_eV": -7.6, "upper_mark_eV": -2.4}}, "shares_within_0.3_eV_of_the_valence_band_top_percent": {"O 2p": 94, "N 2p": 2, "F 2p": 1, "P 3p": 1, "the rest": 2}, "shares_within_0.3_eV_of_the_conduction_band_bottom_percent": {"H 1s": 42, "O 2p": 3, "F 2p": 1, "P 3p": 1, "the rest": 54}, "shares_of_the_highest_filled_state_percent": {"O 2p": 95, "N 2p": 2, "F 2p": 1, "P 3p": 1, "the rest": 1}, "shares_of_the_lowest_empty_state_percent": {"H 1s": 43, "O 2p": 2, "F 2p": 1, "the rest": 54}}, "structure": {"cell": {"a": 7.297, "b": 7.416, "c": 7.654, "alpha": 84.87, "beta": 84.75, "gamma": 67}, "sites": [["N", "2i", 0.1999, 0.2921, 0.3908], ["N", "2i", 0.2215, 0.7938, 0.0997], ["H", "2i", 0.0664, 0.3005, 0.4559], ["H", "2i", 0.1248, 0.7678, 0.0255], ["H", "2i", 0.1905, 0.2737, 0.2603], ["H", "2i", 0.1933, 0.9425, 0.0904], ["H", "2i", 0.2003, 0.7493, 0.2294], ["H", "2i", 0.2227, 0.4182, 0.406], ["H", "2i", 0.3142, 0.1725, 0.4404], ["H", "2i", 0.3672, 0.7168, 0.0568], ["H", "2i", 0.3775, 0.5454, 0.7883], ["H", "2i", 0.4861, 0.0998, 0.713], ["P", "2i", 0.253, 0.2623, 0.905], ["P", "2i", 0.2837, 0.7688, 0.5616], ["O", "2i", 0.1352, 0.2049, 0.0537], ["O", "2i", 0.1839, 0.6673, 0.4669], ["O", "2i", 0.3463, 0.4034, 0.9366], ["O", "2i", 0.3932, 0.8762, 0.4527], ["O", "2i", 0.4023, 0.074, 0.8174], ["O", "2i", 0.4211, 0.638, 0.7062], ["F", "2i", 0.1015, 0.3678, 0.7571], ["F", "2i", 0.1101, 0.9269, 0.671]], "relaxed_in": "r²SCAN+rVV10", "starting_structure": "a measured one from the Crystallography Open Database"}, "ground_state": {"method": "r²SCAN+rVV10", "program": "our DFT code", "energy_above_hull_meV_per_atom": 0, "magnetic_order": "none"}, "notes_on_the_results": {"notes": ["The rest of the states lies in shells that aren't named, such as most elements' outer s, or in no orbital, as between the atoms. At the conduction-band bottom it is so large that the named shells are a poor description.", "The remaining notes are on the crystal's structure and ground state.", "Its volume ends 6% smaller than in the measured structure from which it began. The calculation leaves out thermal and zero-point expansion."]}, "run_times": {"this_property": ["Our DFT code, r²SCAN+rVV10 single point with density of states (44 atoms, 4×4×4 k-mesh, 576-point k-mesh for the density of states): 93 s on 16 vCPUs (AMD EPYC)."]}}